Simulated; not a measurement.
{"material": "amorphous SrTiO₃", "defect": "interstitial F", "method": "These results are calculated by density functional theory, in the hybrid HSE06 unless a key names another functional. The film is modelled by 6 periodic cells, with no surface, which were chosen from 8 for a low energy and a wide gap. First the learned potential PET-MAD-S 1.6 quenched them from the melt at about 60 K/ps, with springs to keep hot anions from pairing. r²SCAN then aged each by keeping whichever of over 100 local disturbances lowered it, and r²SCAN+rVV10 relaxed it to zero stress. Plain r²SCAN then relaxed its atoms once more. Each site is a random hollow of a cell. The film only relaxes about the defect, and isn't melted or annealed with it, so an impurity that was there during growth may be bonded otherwise. The search can move the defect by a bond or more, and to another place at each charge. Our plane-wave PAW DFT code relaxed each charge at fixed volume and spin, first in r²SCAN (500 eV) from distorted starts and from the neighbouring charges' structures, and then in HSE06 (450 eV) from the best of those, at Γ. Spin–orbit coupling and zero-point motion are left out. Charged cells have Kumagai and Oba's correction, and vertical levels that of Gake et al., both in our own code, with the film's dielectric constants from perturbation theory in r²SCAN, at Γ in one to three of its cells.", "known_error": "In our tests, mostly on vacancies, H and main-group guests in oxides and nitrides, a site's thermodynamic level in HSE06 moved by 0.05 eV in VASP at the same structures (root mean square), by 0.2 in a cell four times as large, and by 0.2 with 60% more starts, which moved a mean of six sites by 0.1. Most hardly moved, and a few by 1 eV or more. Those starts moved HSE06's vertical levels by 0.4 eV, and formation energies in both HSE06 and r²SCAN by 0.2, apart from two sites in Si₃N₄. Where we compared them, HSE06's gaps of such cells lay from about 1.5 eV under measured ones (SiO₂ and AlN) to about 1 over (Nb₂O₅), so whether a level near an edge is in a real film's gap isn't settled.", "check_against_measurements": "In HSE06, eleven vertical levels in amorphous oxides were 0.9 eV from measured absorption, photoemission and detrapping energies (root mean square), which misses our bar of 0.6, though an absorption also has the attraction that these leave out. The error in a change was 1.2 eV, against 2.1 for predicting none. HSE06's thermodynamic levels in two silicate glasses failed against redox potentials in melts: under 80% of pairs were in order, and changes were worse than predicting none. A melt compensates each charge and these cells don't, and the errors follow the defect's charge, by about 1 eV for each unit.", "definitions": "A level is the Fermi level at which two relaxed charges are equal in energy, whatever barrier lies between them. A vertical level keeps the atoms of its first charge, and has no attraction between electron and hole. Each method's edges are its own highest filled and lowest empty levels of the same cell with nothing added. They can be tail states, and they and the film's own traps can lie on the miscoordinated atoms that a fast quench leaves. U is the level at which a charge gains an electron less that at which it loses one. It is given only at sites where every carrier is on or beside the defect, so its mean needn't be the difference of the mean levels. A carrier counts as spread if under about half of it lies in a sphere of 15 atoms' volume. So small a cell can't hold a shallow, hydrogen-like state. A state with no unpaired electron is spin-restricted. Each method has its own state of each charge, which is the lowest that it found, except that one with a spread carrier has to be 0.7 eV lower to count, and one with a carrier trapped elsewhere 0.5 eV. Charges that weren't tried can be lower, as the film itself can trap further carriers. A bond is any contact within 0.45 Å of the covalent radii's sum that no third atom bridges at over 80°. Formation energies have the Fermi level at the method's own valence edge, and exchange atoms with F₂ molecules. They leave out what the glass itself gained, where undoing the defect shows a gain. An atom's spin or share is that in its Voronoi cell.", "charges_tried": ["0", "−1"], "site": "6 of 6", "place_angstrom": [1.65, 9.84, -0.22], "the_host_cells_atoms_by_number_of_bonds_in_r2scan": {"O": {"3": 15, "4": 42, "5": 6}, "Sr": {"6": 11, "7": 8, "8": 1, "9": 1}, "Ti": {"4": 4, "5": 14, "6": 3}}, "structure_before_relaxing_made_from_the_r2scan_host": {"lattice_angstrom": [[11.464, -0.147, -0.447], [-0.154, 11.948, -0.421], [-0.447, -0.413, 11.428]], "positions_angstrom": {"O1": [4.31, 3.38, 9.36], "O2": [9.69, 2.87, 1.45], "O3": [8.08, 9.52, 4.26], "O4": [0.43, 6.87, 7.25], "O5": [6.58, 5.36, 3.87], "O6": [7.07, 0.87, 1.46], "O7": [7.52, 3.92, 6.36], "O8": [5.19, -0.93, 2.92], "O9": [7.19, 2.65, 3.82], "O10": [8.88, 6.12, 5.21], "O11": [7.05, 2.69, 9.05], "O12": [3.0, 1.27, 5.42], "O13": [4.78, 1.73, 2.46], "O14": [0.93, 8.01, 1.34], "O15": [8.18, -0.38, 10.66], "O16": [4.66, 0.26, 7.65], "O17": [10.14, 4.43, 7.77], "O18": [1.79, -0.39, 3.72], "O19": [7.83, 6.13, 10.12], "O20": [3.42, 10.36, 5.35], "O21": [0.75, 3.83, 2.87], "O22": [0.67, 9.39, 8.2], "O23": [5.13, 7.46, 9.71], "O24": [3.5, 4.39, 2.93], "O25": [7.54, 9.97, 1.96], "O26": [10.21, 2.98, 10.03], "O27": [7.76, 8.87, 10.9], "O28": [2.24, 0.09, 9.33], "O29": [3.18, 11.22, 0.6], "O30": [6.79, 10.86, 7.37], "O31": [3.06, 5.73, 0.04], "O32": [0.88, 8.82, 4.51], "O33": [1.3, 3.81, 8.76], "O34": [4.83, 3.07, 6.74], "O35": [3.97, 6.83, 6.81], "O36": [10.84, 1.75, 5.72], "O37": [5.46, 8.34, 3.36], "O38": [3.59, 8.27, 0.69], "O39": [1.95, 7.58, 9.74], "O40": [10.67, 0.25, 8.13], "O41": [9.93, 7.79, 8.66], "O42": [2.42, 6.94, 3.24], "O43": [9.62, 3.89, 3.94], "O44": [1.74, 13.85, 0.25], "O45": [2.19, 4.71, 5.31], "O46": [6.28, 3.77, 1.0], "O47": [10.16, 11.2, 3.99], "O48": [0.96, -0.41, 6.83], "O49": [0.28, 11.16, 10.4], "O50": [0.02, 6.1, 3.89], "O51": [5.96, 10.94, -0.27], "O52": [9.46, 11.41, 1.33], "O53": [9.42, 10.22, 6.47], "O54": [11.48, 5.94, 9.88], "O55": [5.78, 5.48, 8.02], "O56": [9.65, 5.66, 1.39], "O57": [6.95, 8.0, 7.32], "O58": [5.99, 10.86, 4.99], "O59": [8.29, 12.49, 5.51], "O60": [6.77, 7.04, 0.91], "O61": [4.46, 1.14, -0.2], "O62": [4.41, 9.28, 7.78], "O63": [10.13, 8.52, 2.48], "Sr64": [3.89, 3.49, 0.31], "Sr65": [10.22, 7.59, -0.14], "Sr66": [6.01, 0.56, 9.74], "Sr67": [2.36, 1.96, 3.14], "Sr68": [8.29, 5.99, 7.67], "Sr69": [3.59, 9.28, 10.15], "Sr70": [4.72, 6.38, 1.99], "Sr71": [8.01, 7.13, 2.96], "Sr72": [2.77, 2.01, 7.79], "Sr73": [3.09, 5.48, 8.91], "Sr74": [3.0, 9.61, 2.59], "Sr75": [2.31, 8.43, 6.42], "Sr76": [10.79, 1.31, -0.15], "Sr77": [4.66, 5.04, 5.36], "Sr78": [9.36, 1.48, 3.55], "Sr79": [5.55, 1.36, 5.23], "Sr80": [10.24, 8.23, 5.43], "Sr81": [8.5, 9.7, 8.68], "Sr82": [-0.11, 4.65, 6.13], "Sr83": [9.02, 2.29, 7.72], "Sr84": [8.36, 4.29, -0.25], "Ti85": [6.25, 9.88, 3.34], "Ti86": [-0.22, 4.34, 9.6], "Ti87": [1.97, 5.11, 3.6], "Ti88": [6.66, 7.31, 10.78], "Ti89": [2.22, 7.31, 0.08], "Ti90": [5.35, 7.49, 7.83], "Ti91": [0.61, 7.66, 3.21], "Ti92": [0.2, 7.6, 8.84], "Ti93": [10.5, 12.01, 5.73], "Ti94": [10.42, 4.31, 2.32], "Ti95": [2.57, 0.51, -0.16], "Ti96": [5.1, 0.06, 1.31], "Ti97": [4.94, 10.64, 6.63], "Ti98": [9.34, 10.14, 2.73], "Ti99": [2.25, -0.34, 5.41], "Ti100": [7.82, 10.8, 5.8], "Ti101": [5.7, 3.65, 8.21], "Ti102": [0.48, 11.2, 8.55], "Ti103": [7.86, 11.07, 0.25], "Ti104": [7.96, 4.55, 4.74], "Ti105": [6.44, 2.46, 2.19], "F106": [1.65, 9.84, -0.22]}}, "gap_in_hse06_ev": 4.64, "gap_in_r2scan_ev": 3.29, "levels": [{"charges": "0/−1", "above_valence_edge_in_hse06_ev": 0.76, "below_conduction_edge_in_hse06_ev": 3.88, "above_valence_edge_in_r2scan_ev": 0.07, "notes_on_hse06": ["Here the spin changes on the atoms beside the F, and hardly on the F itself."]}], "vertical_levels": [{"from_charge": "0", "to_charge": "−1", "above_valence_edge_in_hse06_ev": 2.77, "below_conduction_edge_in_hse06_ev": 1.87}], "states_in_hse06": [{"charge": "0", "unpaired_electrons": 1, "carriers": "on or beside the defect", "lowest_of_the_charges_tried_at_fermi_levels": "below 0.76 eV", "formation_energy_in_hse06_ev": -1.59, "formation_energy_in_r2scan_ev": -1.89, "bonds_of_the_added_F": "Ti at 1.98, Sr at 2.39, Sr at 2.51 Å", "atoms_with_most_spin": [{"atom": "O41", "spin": 0.57, "from_the_added_atom_angstrom": 2.5, "bonds": "Ti at 1.87, Sr at 2.43, Sr at 2.45, Sr at 2.66 Å"}, {"atom": "O4", "spin": 0.47, "from_the_added_atom_angstrom": 3.7, "bonds": "Ti at 1.85, Sr at 2.60, Sr at 2.65, Sr at 2.78 Å"}], "other_minima": [{"uncorrected_energy_over_this_in_hse06_ev": -0.26, "unpaired_electrons": 1, "carriers": "some trapped elsewhere in the film"}], "unpaired_electrons_tried_in_either_method": [1], "starts": {"HSE06": 2, "r²SCAN": 13}, "largest_force_ev_per_angstrom": 0.041, "relaxed_positions_of_atoms_that_moved_over_0.15_angstrom": {"O22": [0.76, 9.48, 8.29], "O41": [9.97, 7.54, 7.67], "O49": [0.35, 11.32, 10.39], "O54": [11.35, 6.08, 9.85], "Sr65": [10.18, 7.61, 0.09], "Sr68": [8.17, 5.88, 7.55], "Sr81": [8.54, 9.55, 8.66], "Ti92": [0.16, 7.79, 8.99], "F106": [-0.45, 9.25, -1.13]}}, {"charge": "−1", "unpaired_electrons": 0, "lowest_of_the_charges_tried_at_fermi_levels": "above 0.76 eV", "formation_energy_in_hse06_ev": -0.83, "formation_energy_in_r2scan_ev": -1.82, "correction_included_in_hse06_ev": 0.07, "bonds_of_the_added_F": "Ti at 2.11, Sr at 2.33, Sr at 2.53 Å", "unpaired_electrons_tried_in_either_method": [0], "starts": {"HSE06": 1, "r²SCAN": 8}, "largest_force_ev_per_angstrom": 0.033, "relaxed_positions_of_atoms_that_moved_over_0.15_angstrom": {"O1": [4.14, 3.49, 9.37], "O4": [0.76, 6.76, 7.47], "O41": [9.85, 7.63, 7.75], "O49": [0.37, 11.29, 10.39], "O54": [11.31, 5.98, 9.8], "O59": [8.12, 12.53, 5.5], "Sr65": [10.2, 7.6, 0.05], "Sr68": [8.18, 5.92, 7.57], "Sr73": [2.8, 5.57, 8.8], "Sr79": [5.7, 1.44, 5.34], "Sr81": [8.65, 9.55, 8.67], "Ti92": [0.05, 7.66, 8.86], "Ti101": [5.57, 3.69, 8.3], "F106": [-0.36, 9.25, -1.04]}}]}